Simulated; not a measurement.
{"formula": "Cs4P3", "space_group": "Cmcm", "property": "electric field gradients and quadrupole couplings", "method": {"name": "r²SCAN+rVV10", "program": "dft", "known_error": "In our tests on 74 crystals, none a known magnet or with a U, 83 quadrupole couplings lay typically 10% from the measured ones, but small ones can be far off, and in four salts with nearly degenerate d orbitals Fe's Mössbauer splittings were mostly 1.6 to 3 times too large."}, "notes": ["The gradients are for atoms at rest. Vzz is the tensor's principal value of largest size. A coupling is the size of eQVzz/h, for the isotope's tabulated quadrupole moment Q (Stone, IAEA, INDC(NDS)-0833, 2021). A site's number counts its element's sites in the structure's order.", "The gradients are those of the magnetic state, whose order, uneven filling of the orbitals or slight distortion can give a site a gradient or an asymmetry that the structure's symmetry forbids. Where it makes a site's atoms differ, the largest is given. An NQR line leaves out the hyperfine field of that order, which would split it.", "The remaining notes are on the crystal's structure and ground state.", "r²SCAN+rVV10 can choose the wrong magnetic order, or give one to a crystal that really has none."], "caution": "The crystal's structure or ground state is in some doubt; see the notes after the results.", "values": {"sites": {"Cs1": {"Vzz_1e21_V_per_m2": 13.8, "asymmetry": 0.23, "Vzz_axis": "at 86° to its shortest bond (to P)", "isotope": "133Cs", "quadrupole_coupling_size_MHz": 1.14, "highest_NQR_line_MHz": 0.244}, "Cs2": {"Vzz_1e21_V_per_m2": -10.3, "asymmetry": 0.69, "Vzz_axis": "along a", "isotope": "133Cs", "quadrupole_coupling_size_MHz": 0.85, "highest_NQR_line_MHz": 0.173}, "Cs3": {"Vzz_1e21_V_per_m2": 2.68, "asymmetry": 0.17, "Vzz_axis": "at 89° to its shortest bond (to P)", "isotope": "133Cs", "quadrupole_coupling_size_MHz": 0.222, "highest_NQR_line_MHz": 0.047}, "P1": {"Vzz_1e21_V_per_m2": 5.05, "asymmetry": 0.11}, "P2": {"Vzz_1e21_V_per_m2": 6.91, "asymmetry": 0.72}}}, "structure": {"cell": {"a": 5.536, "b": 12.06, "c": 15.305}, "sites": [["Cs", "4a", 0, 0, 0], ["Cs", "4c", 0, 0.0207, 0.25], ["Cs", "8f", 0, 0.3134, 0.1145], ["P", "4c", 0, 0.7159, 0.25], ["P", "8f", 0, 0.3739, 0.6264]], "relaxed_in": "r²SCAN+rVV10", "starting_structure": "a guess, made by putting other elements into another crystal's structure, and relaxing or resizing it with learned potentials"}, "ground_state": {"method": "r²SCAN+rVV10", "program": "dft", "energy_above_hull_meV_per_atom": 1, "magnetic_order": "antiferromagnetic"}, "notes_on_the_results": {"notes": ["The remaining notes are on the crystal's structure and ground state.", "In r²SCAN+rVV10, a gap as narrow as this crystal's is often half the real one, or less."]}, "run_times": {"this_property": ["r²SCAN+rVV10 single point with electric field gradients (14 atoms, 80 k-points, spin-polarised): 40 s on 16 vCPUs (AMD EPYC)."]}}